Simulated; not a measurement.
{"property": "migration barrier, by several methods", "host": "Cu2O", "host_structure": "cuprite", "defect": "interstitial N", "charge": 1, "unpaired_electrons": 2, "definition": "The highest point of the lowest path that was found on which the guest can travel without end in at least one direction, counted from the defect's lowest form (a form is a relaxed local minimum), at a fixed charge and spin. As for diffusion in equilibrium, the path needn't pass through that form, though a guest that starts there has to get out of it first. The guest may take a host atom's site while that atom stays beside it (within 3.3 Å for the lowest form, unless the path has a lower one, and about 4.7 Å on the way, or 0.3 Å more in the larger cell). It leaves out the energy to form the defect, and any trapping at others. That path is r²SCAN's, for travel in all three dimensions. A rough first look in r²SCAN tried the charges +3, +1, −1 and −3, and set aside +3 and −3, for which it had no lowest form that held its carriers. This one was taken as the lowest of the rest over part of the gap. It needn't be the stable one at a given Fermi level.", "in_every_method": "The structures are r²SCAN's, in fixed supercells on the host's r²SCAN lattice, and the other methods' values are at those. A method shares the doubts of those that it builds on. There is no zero-point, thermal or spin–orbit term, and the two functionals have no added dispersion term. The number of unpaired electrons is held. A charged cell has a uniform background, and no correction, which would nearly cancel in a barrier.", "check_against_measurements": "The only measured barriers of interstitials in oxides were of H, Li and He in TiO₂, SnO₂ and In₂O₃. The methods agreed far better with each other than with those. The search can miss a lower form or path, which no later method would mend, and a measured barrier can include trapping or be along a harder direction.", "methods": [{"method": "r²SCAN", "program": "dft", "how": "Plane-wave PAW DFT, on the host's r²SCAN lattice, with the supercell fixed and all atoms free. Forms were relaxed from many starts and joined by climbing-image elastic bands, in r²SCAN at 420 eV, in 96 sites with one mean-value k-point. The search then went on from its low forms and hops in 192 sites with one mean-value k-point. In all it took 389 relaxations and 385 bands in r²SCAN. r²SCAN's barrier is from single points on the deciding structures, at 520 eV with 2×2×2 k-points. Those runs were made earlier, and aren't among the times below.", "known_error": "It missed 5 measured barriers in oxides by 0.42 eV on average (at worst 1.16 too low).", "barrier_eV": 1.11}, {"method": "HSE06", "program": "dft", "how": "r²SCAN's value, plus the change from r²SCAN to HSE06 in self-consistent single points, in 96 sites at 520 eV with one mean-value k-point.", "known_error": "It missed 5 measured barriers in oxides by 0.44 eV on average (at worst 1.17 too low).", "doubts": ["Some of these results are doubtful; see the notes after them."], "barrier_eV": 1.15, "notes_on_the_results": {"doubts": ["In earlier runs, with structures that HSE06 relaxed itself, its barrier was 1.04 eV, so r²SCAN's may not suit this or the later methods."]}}, {"method": "RPA+ on r²SCAN's orbitals", "program": "dft", "how": "r²SCAN's value, plus the change from r²SCAN to exact exchange with random-phase correlation and a local short-range correction, evaluated once on r²SCAN's orbitals. That is for the whole cell of 96 sites at 500 eV, without the cores' correlation, at the one k-point (½, ½, 0).", "known_error": "It missed 5 measured barriers in oxides by 0.47 eV on average (at worst 1.16 too low). Another k-point moved its change by up to 0.24 eV in a test with a small gap, and by 0.03 or less in four others.", "doubts": ["Some of these results are doubtful; see the notes after them."], "barrier_eV": 0.91, "each_run_with_its_scf": ["95.6 minutes on 60 vCPUs, with 60 GiB", "178.8 minutes on 60 vCPUs, with 60 GiB"], "notes_on_the_results": {"doubts": ["r²SCAN's gap at that k-point is only 0.22 eV in one structure, and the RPA is unsure at small gaps.", "The program warned of lost_moment, as given below."]}}, {"method": "RPA+ on HSE06's orbitals", "program": "dft", "how": "HSE06's value, plus the change from HSE06 to exact exchange with random-phase correlation and a local short-range correction, evaluated once on HSE06's orbitals. That is for the whole cell of 96 sites at 500 eV, without the cores' correlation, at the one k-point (½, ½, 0).", "known_error": "It missed 5 measured barriers in oxides by 0.47 eV on average (at worst 1.16 too low). Other k-points moved its change by up to 0.05 eV in five hops in Si and Ge.", "doubts": ["Some of these results are doubtful; see the notes after them."], "barrier_eV": 0.88, "each_run_with_its_scf": ["171.4 minutes on 60 vCPUs, with 81 GiB", "77.4 minutes on 60 vCPUs, with 81 GiB"], "notes_on_the_results": {"doubts": ["The program warned of lost_moment, as given below."]}}, {"method": "CCSD(T) embedded in RPA+", "program": "dft", "how": "The value in RPA+ on HSE06's orbitals, plus the change when coupled cluster with singles, doubles and perturbative triples replaces it for a region around the defect, in the same cell and at the same k-point. It keeps about 8 to 11 virtual natural orbitals for each occupied one, with an MP2 correction for more. The rest of the crystal stays in RPA+.", "known_error": "It missed 5 measured barriers in oxides by 0.46 eV on average (at worst 1.13 too low). A larger region or more virtual orbitals moved it by up to 0.03 eV in five simple closed-shell hops.", "why_null": "It wasn't run, since a region of whole shells, with all the nearest neighbours of the atoms that change, would have over about 33 occupied orbitals, the limit that was set for these machines' memory.", "barrier_eV": null}], "warnings_in_those_runs": {"lost_moment": "An atom or the cell lost its initial magnetic moment."}, "structures": {"about": "r²SCAN's places in the smaller cell, in Å, of the atoms near the change, at the minimum and then at the saddle, where like atoms are paired by nearness. The saddle needn't lie beside the minimum, so the arrows needn't show a single hop, and an atom's periodic image may be nearer to the guest than the place that is shown.", "unit_cell_ang": [[4.246, 0.0, 0.0], [0.0, 4.246, 0.0], [0.0, 0.0, 4.246]], "supercell_ang": [[8.491, 0.0, 8.491], [0.0, 8.491, 8.491], [-8.491, 0.0, 8.491]], "atoms": ["N 0.00 0.00 0.00 → 1.12 0.88 0.75", "O -2.54 0.00 -0.01 → -0.88 -0.23 -0.27", "Cu -1.18 -1.01 -1.01 → -1.83 -1.31 -1.34", "Cu 0.84 1.11 -1.11 → 0.37 0.94 -1.06", "Cu 0.84 -1.11 1.11 → 0.43 -1.08 0.83", "O -2.41 -2.05 -2.05 → -2.82 -2.39 -2.41", "Cu -1.18 1.01 1.01 → -1.75 0.89 0.94", "Cu 0.60 1.05 3.10 → 0.40 0.82 2.48", "Cu 2.79 1.05 1.05 → 2.90 1.24 1.33", "Cu -3.84 -1.04 1.05 → -3.69 -1.09 1.03", "Cu -3.84 1.05 -1.04 → -3.70 1.00 -1.06", "Cu 0.60 3.10 1.05 → 0.82 3.13 1.25", "O 1.73 2.11 2.11 → 1.95 2.32 2.52", "O -5.04 0.00 0.01 → -4.80 -0.07 -0.03", "Cu 0.60 -3.10 -1.05 → 0.58 -3.15 -1.04", "Cu 0.60 -1.05 -3.10 → 0.57 -1.02 -3.18", "Cu -3.53 -3.12 -1.07 → -3.76 -3.34 -1.14", "Cu -3.53 -1.07 -3.12 → -3.80 -1.15 -3.35", "O 3.87 0.00 0.00 → 3.80 0.10 0.13", "Cu -1.46 -3.16 -3.16 → -1.57 -3.35 -3.35", "O -2.41 2.04 2.04 → -2.57 2.07 2.11", "O -2.65 -2.08 2.08 → -2.51 -2.05 2.08", "O -2.66 2.08 -2.08 → -2.55 2.04 -2.06", "Cu -1.56 1.07 -3.16 → -1.50 1.02 -3.18", "Cu 2.80 -1.05 -1.05 → 2.75 -0.97 -0.97", "O 1.78 2.24 -2.23 → 1.57 2.07 -1.99", "Cu -1.56 -3.16 1.07 → -1.49 -3.17 1.03", "O 1.78 -2.23 2.23 → 1.60 -2.03 2.00", "Cu 2.81 3.28 -1.13 → 2.69 3.15 -1.00"]}, "run_times": ["r²SCAN single point, in the DFT code, 2 runs (97 atoms): 31 to 35 s each on 16 vCPUs (AMD EPYC).", "HSE06 single point, in the DFT code, 2 runs (97 atoms): 296 to 425 s each on 16 vCPUs (AMD EPYC, Intel Xeon).", "RPA+ single point on r²SCAN's orbitals, in the DFT code, 2 runs (97 atoms): 5,736 to 10,727 s each on 60 vCPUs (Intel Xeon).", "RPA+ single point on HSE06's orbitals, in the DFT code, 2 runs (97 atoms): 4,643 to 10,288 s each on 60 vCPUs (AMD EPYC, Intel Xeon)."]}